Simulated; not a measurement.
{"formula": "Mg5O(OH)8", "space_group": "P-3m1", "property": "band gap", "method": {"name": "HSE06, without phonons or spin–orbit coupling, but for the values that name the coupling", "program": "dft", "known_error": "In our tests on crystals other than halides to which it gave 4 to 6 eV, HSE06 missed 14 measured band gaps by 0.4 eV on average, nearly always too narrow, and 28 edges of absorption by as much, either way."}, "values": {"band_gap_eV": 5.83, "gap_type": "direct", "valence_top_at": "Γ", "conduction_bottom_at": "Γ", "least_direct_gap_eV": 5.83, "band_gap_with_spin_orbit_eV": 5.82}, "structure": {"cell": {"a": 3.101, "c": 21.171}, "sites": [["Mg", "1a", 0, 0, 0], ["Mg", "2c", 0, 0, 0.2188], ["Mg", "2d", "1/3", "2/3", 0.4431], ["O", "1b", 0, 0, 0.5], ["O", "2d", "1/3", "2/3", 0.0494], ["O", "2d", "1/3", "2/3", 0.268], ["O", "2d", "1/3", "2/3", 0.606], ["O", "2d", "1/3", "2/3", 0.8306], ["H", "2d", "1/3", "2/3", 0.0947], ["H", "2d", "1/3", "2/3", 0.3133], ["H", "2d", "1/3", "2/3", 0.6514], ["H", "2d", "1/3", "2/3", 0.876]], "relaxed_in": "r²SCAN+rVV10", "starting_structure": "a calculated one from the Materials Project"}, "ground_state": {"method": "r²SCAN+rVV10", "program": "dft", "energy_above_hull_meV_per_atom": 10, "band_gap_eV": 4.74, "magnetic_order": "none"}, "notes_on_the_results": {"notes": ["The valence bands are as high at A, to within 0.01 eV.", "The gap with spin–orbit coupling is HSE06's, less the 0.01 eV that the coupling takes from the gap in r²SCAN on this structure."]}, "run_times": {"this_property": ["HSE06 single point with band energies (22 atoms, 36 k-points, bands at 2 k-points): 13 s on 16 vCPUs (Intel Xeon).", "r²SCAN single point, 2 runs (22 atoms): 8 s (144 k-points) and 24 s (288 k-points) on 4 vCPUs (Intel Xeon).", "r²SCAN single point with band energies (22 atoms, 144 k-points, bands at 52 k-points): 6 s on 16 vCPUs (Intel Xeon).", "r²SCAN single point with band energies (22 atoms, 144 k-points, bands at 8 k-points): 8 s on 4 vCPUs (Intel Xeon).", "r²SCAN+SOC single point with band energies (22 atoms, 144 k-points, with a search for the band edges over many further k-points): 9 s on 16 vCPUs (AMD EPYC).", "Together these used 10 vCPU-minutes.", "Of these, the runs added for a study of the band edges with spin–orbit coupling (methods run: r²SCAN, r²SCAN+SOC) used 6.7 vCPU-minutes.", "A calculation may also rest on runs that weren't added for it."]}}